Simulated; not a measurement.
{"formula": "Ge", "space_group": "Fd-3m", "property": "the optical frequencies, with the atoms that move in each", "method": {"name": "lattice dynamics at Γ, starting from the crystal as relaxed in revPBE+D3", "program": "our DFT code", "run_in": "revPBE+D3", "as_run": ["Our DFT code calculated the vibrations at Γ by perturbation theory in revPBE+D3, for the relaxed crystal."], "in_general": "The harmonic frequencies at the zone centre of the primitive cell are calculated in the ground state's own method and magnetic order, for a metal or an insulator. They leave out the longitudinal shift, anharmonicity and the rest of the zone, so they can't show that a crystal is stable. Against 15 or more crystals' measurements, r²SCAN's and HSE06's highest frequency was typically 2 or 3% off, more if soft. Our DFT code gives the force constants, or VASP the forces on displaced atoms, from which our own scripts take them. The scripts impose the crystal's symmetry and the acoustic sum rule, and find the modes."}, "notes": ["Our DFT code calculated the vibrations at Γ by perturbation theory in revPBE+D3, for the relaxed crystal."], "structure": {"origin_choice": 2, "cell": {"a": 5.68}, "sites": [["Ge", "8a", 0.125, 0.125, 0.125]], "relaxed_in": "revPBE+D3", "starting_structure": "a measured one from the Crystallography Open Database"}, "values": {"lowest_optical_vibration_at_Γ_in_cm⁻¹": 292, "highest_vibration_at_Γ_without_the_longitudinal_shift_in_cm⁻¹": 292}, "notes_on_the_results": {"notes": ["Optical vibrations at Γ in cm⁻¹: 292 (×3).", "The root mean square of all the frequencies at Γ, with the three acoustic ones as zero, is 207 cm⁻¹."]}, "run_times": {"this_calculation": ["Our DFT code, revPBE+D3 DFPT Γ-point phonons with their ground state (2 atoms, 16×16×16 k-mesh): 14 s on 4 vCPUs (AMD EPYC)."]}}